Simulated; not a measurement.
{"fragment": "MoO2Br2", "formula": "MoO2Br2", "covered_by": "O*, 22 in the cell, or 16.3 a nm²", "face": "Mo₃Si(110)", "about": "Part of a network of reactions for the thermal atomic layer deposition of Mo3Si on itself. The slab was cut from the crystal at rev-vdW-DF2's lattice (a = 4.891 Å), and is 6.7 Å thick, with its lowest 44% of atoms held and Si outermost. In rev-vdW-DF2 it had the lowest surface energy of 15 endings of 5 low-index faces that aren't polar, each in its smallest cell, at chemical potentials midway between those of the film's equilibria with its two neighbouring solids. In rev-vdW-DF2's tests of this slab with Cl, CO and an adatom, a finer k-mesh than the energies' moved an energy of adsorption by up to 0.008 eV (0.5%), a wider cell (where the site was the same) by 0.005 eV (0.3%), and more held layers by 0.05 eV (3.1%), where the percentages are of those energies' mean size.", "method": "Plane-wave PAW DFT in our DFT code. rev-vdW-DF2 made the structures and vibrations, from starts that learned potentials proposed, and r²SCAN+rVV10, optB88-vdW and RPBE are single points on those structures. optB88-vdW is close kin to rev-vdW-DF2, so their agreement shows little. RPBE has no dispersion, so it binds large fragments too weakly, to the slab and to each other. A star marks what is adsorbed. Energies are electronic, with no zero-point energy unless they say so. PET-MAD ran with D3 dispersion. The slab is Mo48Si24, with its lowest 32 atoms held, in a cell of 1.35 nm² by 25 Å, with a dipole correction. Its k-mesh is 2×2 shifted for structures and 3×3 shifted for energies, which are extrapolated from a Gaussian smearing of 0.2 eV. Each energy had a search for lower electronic states. rev-vdW-DF2's also tested for a magnet, and the other methods have spin only where it found one. In a bond or a structure the slab's atoms are marked (s) and the layer's (l), and z is from the slab's highest atom under the layer alone. Atoms count as bonded within 1.22 times the sum of their covalent radii plus 0.1 Å, and hollows of different stacking aren't told apart. Wavenumbers are with the slab held still, so by the reduced mass the stretch of a bond to one of its atoms is too low, by up to about half where that atom is much the lighter. The layer is held still too, so the stretch of a heavy atom's bond to one of its light atoms can be several times too low. The layer's copies are spectators, and whatever the equation names is added to them. Every structure has that same count, which stay whole on the slab but are arranged anew, and its energy is taken against the layer alone, as its own search arranged it, which needn't be the lowest way. What is added can squeeze the spectators into the rest of a small cell, which can cost more than on a wide face at this coverage. Only a metal atom that is added, bare or in a complex, may bond to spectators, and not if one of its ligands is their like. Any other bond to one counts as another species, and so as another step. Whether such a layer would form, or last at a process's temperature, isn't tested here.", "the_layer_alone_in_rev-vdW-DF2": {"copies_by_their_bonds": {"O to 2 Mo and 1 Si": 15, "O to 1 Mo and 1 Si": 4, "O to 2 Si": 2, "O to 3 Mo and 1 Si": 1}, "copies_under_a_slab_atom": 1, "it_rebuilds_the_face": "It moves atoms of the slab by up to about 1.4 Å."}, "known_errors": ["Against 9 binding energies of H, O and small molecules on Ru, Rh and Ir, derived from measurements, the mean absolute error was 0.33 eV (29% of the mean size) in rev-vdW-DF2, 0.49 (43%) in r²SCAN+rVV10, 0.33 (29%) in optB88-vdW and 0.29 (25%) in RPBE. In rev-vdW-DF2, all of them were too strong. RPBE's error is mostly that of NH₃ and two alkanes, which it binds too weakly or not at all. In rev-vdW-DF2, 7 differences between them of over 0.2 eV (0.61 on average) were 25% off, and 100% had the right sign. So rev-vdW-DF2 missed our pass mark (0.2 eV and 25%, with differences under 50% off and 85% right in sign). Trends between faces are barely tested. No measured case had a halogen, a precursor or a large ligand, or was on Mo or a compound.", "In all 26 whole reactions that were checked against tabulated enthalpies (of metal halides, carbonyls and RuO₄), all four methods put the way from the gaseous precursor to the film too far uphill, by a mean 1.6 to 1.9 eV a molecule (47% to 57% of the mean size). Their spread doesn't show this error, and how it's shared among the steps is unknown.", "That check is of clean faces. Among spectators only two values were checked, water's binding among O on Ru and CO's barrier to burning among O on Rh (with 0.44 of a layer, against the measured 0.5), and the mean absolute error was 0.18 eV (20% of the mean size) in rev-vdW-DF2, 0.33 (37%) in r²SCAN+rVV10, 0.18 (21%) in optB88-vdW and 0.27 (30%) in RPBE. These are too few for a pass.", "A lower arrangement may exist. A fragment that is no step's reactant has seldom had such a start.", "Of 161 random states and tops on covered faces, a search twice as long from another seed found one lower by over 0.1 eV for 29 (18%), by 1.12 eV at most, and only a higher one for 25. It found one for 1 of the 2 that had none.", "In 14 random cases with no spin in the narrower cells, VASP's r²SCAN+rVV10 gave the saddles' heights over their two ends within 0.008 eV of this program's on average (1.0% of their mean size), and 0.04 eV at worst."], "search": "The learned potential PET-MAD relaxed 112 starts, and then 144 changes to the lowest. The starts brought the free molecule down onto the layer or into a hole in it, or took its poses from the clean face, so a lower form may lie behind a barrier. Some were set aside, as it bonded to a spectator (34 starts); two spectators came within bonding distance (29 starts); one of the slab's atoms left its site (11 starts); it broke up (1 start). Another learned potential relaxed the lowest again. DFT relaxed 4 of the proposed structures.", "reaction": "MoO2Br2(g) → MoO2Br2*", "its_energy_eV": {"covered": {"rev-vdW-DF2": -2.62, "r²SCAN+rVV10": -3.35, "optB88-vdW": -2.84, "RPBE": -1.76, "range": "1.59 eV, 60% of their mean size (0.73 eV without RPBE)", "signs": "agree"}, "clean": {"rev-vdW-DF2": -3.38, "r²SCAN+rVV10": -3.62, "optB88-vdW": -3.34, "RPBE": -1.33}}, "rise_from_the_clean_face_eV": {"rev-vdW-DF2": 0.76, "r²SCAN+rVV10": 0.27, "optB88-vdW": 0.5, "RPBE": -0.43, "range": "1.19 eV, 243% of their mean size (0.49 eV without RPBE)", "signs": "differ, but only by RPBE's"}, "in_rev-vdW-DF2": {"bonded": "O to 1 Si", "bonded_on_the_clean_face": "Mo to 3 Mo and 3 Si; Br to 1 Mo (×2); O to 1 Mo and 1 Si (×2)", "bonds_to_the_slab_Å": {"O4–Si(s)": [1.63]}, "own_bonds_Å": {"Mo1–Br2": 2.39, "Mo1–Br3": 2.38, "Mo1–O4": 1.88, "Mo1–O5": 1.67}, "bader_charge_e": -0.57, "bader_charges_e": {"Mo1": 2.06, "Br2": -0.3, "Br3": -0.29, "O4": -1.33, "O5": -0.7}, "work_function_eV": {"the_layer_alone": 6.11, "with_it": 5.77}, "moment_of_the_cell_μB": 0.77, "to_the_nearest_spectators_Å": ["O4–O(l) 2.69", "O4–O(l) 2.70", "O4–O(l) 2.77"], "structure_Å": "Mo1 0.00 0.00 2.96; Br2 0.61 2.28 2.61; Br3 2.10 -1.12 2.76; O4 -1.17 -0.63 1.63; O5 -0.50 -0.18 4.55; Si(s) -1.38 -1.17 0.10; O(l) -2.59 -2.30 0.06; O(l) 0.02 -1.42 -0.66; O(l) -2.14 -0.09 -0.91"}, "notes": ["MoO2Br2* is bound differently on the clean face (Mo to 3 Mo and 3 Si; Br to 1 Mo (×2); O to 1 Mo and 1 Si (×2)), so the two faces' values are of unlike states."], "doubts": ["Some of these results are doubtful; see the notes after them."], "notes_on_the_results": {"doubts": ["MoO2Br2*, with the layer, moves an atom of the slab by about 1.69 Å, so it doesn't simply lie on the face as that was cut.", "On PET-MAD 12 of 112 starts of MoO2Br2* broke up, so it may split where it reaches the slab, as most of those starts put it in a ready hole in the layer. Its state is only the lowest that stayed whole.", "On PET-MAD 17 of 112 starts of MoO2Br2* on the clean face broke up, so it may split as it lands. Its state is only the lowest that stayed whole."]}, "run_times": ["a search for a fragment's layers with the learned potential PET-MAD (104 atoms): 3,660 s on 16 vCPUs (AMD EPYC).", "anneals by molecular dynamics, and relaxations with a learned potential, and not DFT (94 atoms): 89 s on one shared H100.", "relaxations with a learned potential, and not DFT, 2 runs (94 to 99 atoms): 1 to 2 s each on one shared H100.", "rev-vdW-DF2 relaxation of a slab in our DFT code, 9 runs (94 to 99 atoms): 78 to 1,170 s each on 16 vCPUs (AMD EPYC, Intel Xeon).", "rev-vdW-DF2 single point on a slab in our DFT code, with a search for lower electronic states, 6 runs (94 to 99 atoms): 28 to 1,392 s each on 16 vCPUs (AMD EPYC, Intel Xeon).", "a search for a fragment's poses with the learned potential PET-MAD (77 atoms): 1,383 s on 16 vCPUs (AMD EPYC).", "a search for a fragment's poses among spectators with the learned potential PET-MAD (99 atoms): 1,422 s on 16 vCPUs (Intel Xeon).", "r²SCAN+rVV10 single point on a slab in our DFT code, with a search for lower electronic states, 3 runs (94 to 99 atoms): 162 to 686 s each on 16 vCPUs (AMD EPYC, Intel Xeon).", "optB88-vdW single point on a slab in our DFT code, with a search for lower electronic states, 3 runs (94 to 99 atoms): 53 to 1,251 s each on 16 vCPUs (AMD EPYC, Intel Xeon).", "RPBE single point on a slab in our DFT code, with a search for lower electronic states, 3 runs (94 to 99 atoms): 46 to 333 s each on 16 vCPUs (AMD EPYC, Intel Xeon).", "rev-vdW-DF2 force constants of an adsorbate by finite differences in our DFT code (99 atoms): 1,650 s on 16 vCPUs (Intel Xeon)."]}